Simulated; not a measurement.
{"formula": "MoSiP3O11", "space_group": "R-3c", "property": "magnetocrystalline anisotropy and orbital moments", "method": {"name": "r²SCAN with spin–orbit coupling, in the projected form, by second variation, without the spins' canting", "program": "dft", "known_error": "On insulators with first-row d³ or high-spin d⁵ ions in our tests, it missed the measured anisotropy by up to 0.35 meV per magnetic atom. On eight of those in the DFT code, second variation missed by up to 0.13 meV, which was half of that crystal's measured value, and gave the wrong sign for one with a tiny anisotropy. r²SCAN has no unique form for spins that can tilt. On 60 random magnets with small cells, in the DFT code but with older PAW data and coarser k-meshes, the spin–orbit part in its multicollinear form, which we trust less, differed from the projected form's by a median of 21%, and had the other sign for 6."}, "notes": ["These values belong to the calculated collinear order, which may well not be the real one, and another order would have others.", "Spin–orbit coupling is added to the collinear state by second variation. In r²SCAN the spin moments within atomic spheres are Mo ±1.76 μB. This calculation leaves out the U, so its moments and gap differ from the ground state's. Without spin–orbit coupling, and on a rough k-mesh, the gap is about 3.0 eV.", "With 4d and 5d ions we have set three insulators against measurements, whose sizes are uncertain by a factor of two or three. For SrRu₂O₆ and NaOsO₃ r²SCAN gave the measured easy axis, but a smaller size, by up to about five times, or fifteen with canting left out. For (NH₄)₂ReF₆, with rubidium standing in for its ammonium, it gave about twice the size that a powder's susceptibility suggests, and the other sign.", "The anisotropy is for 0 K, and includes the dipolar energy. We haven't tested the orbital moments against measurements.", "The remaining notes are on the crystal's structure and ground state.", "The gap in r²SCAN+U may be too narrow, but a U on Mo or W can also open a gap in a crystal that is really a metal.", "r²SCAN+U can choose the wrong magnetic order, or give one to a crystal that really has none."], "caution": "Some of these results are doubtful; see the notes after them.", "values": {"anisotropy_constant_MJ_per_m3": -0.22, "anisotropy_energy_meV_per_magnetic_atom": -0.29, "easy_plane_at_right_angles_to": "c", "direction_is_clear_of_the_known_error": false, "orbital_moments_μB": {"spins along c": {"Mo": -0.066}, "spins along a": {"Mo": -0.07}}}, "structure": {"cell": {"a": 8.463, "c": 40.173}, "sites": [["Mo", "12c", 0, 0, 0.1593], ["Si", "12c", 0, 0, 0.0395], ["P", "36f", 0.0044, 0.3007, 0.214], ["O", "6b", 0, 0, 0], ["O", "18e", 0.218, 0, 0.25], ["O", "36f", 0.0438, 0.1983, 0.553], ["O", "36f", 0.0736, 0.2228, 0.8728], ["O", "36f", 0.0945, 0.2329, 0.1905]], "relaxed_in": "r²SCAN+U (U = 2.7 eV on Mo)", "starting_structure": "a measured one from the Crystallography Open Database"}, "ground_state": {"method": "r²SCAN+U", "program": "dft", "energy_above_hull_meV_per_atom": 0, "magnetic_order": "antiferromagnetic", "kind_of_order_is_decided_in_this_method": false}, "notes_on_the_results": {"notes": ["In the calculated order, spins are opposed in all of the Mo–Mo pairs at 4.92 Å. The real crystal's pattern can be another.", "The spins come out lying in the plane at right angles to c. Along c they cost 0.291 meV per magnetic atom more, so K = −0.224 MJ/m³. In our tests on insulators semilocal functionals have missed by as much as this K, so which direction is easiest is in some doubt.", "In meV per magnetic atom, the energy along a less that along c is made of −0.297 from spin–orbit coupling in second variation and +0.006 from the dipolar fields between the atoms (without a sample's shape). Half the change in each element's spin–orbit energy is Mo −0.308, Si +0.000, P +0.006, O +0.002. That splits what two elements cause together equally between them, and would add up to the first part if second order were exact.", "Orbital moments are means over a site's atoms, projected on orthogonalised (Löwdin) atomic orbitals, in second variation, and positive where parallel to the atom's spin.", "The dipolar part is summed over the spin density of the run without spin–orbit coupling. It leaves out each atom's field on itself, taking an atom to be all the points that lie nearest to it. With touching spheres as the atoms, it would be +0.003 meV per magnetic atom, in place of +0.006.", "In its projected form, r²SCAN sees the spin density only along the direction that is being tested, so a tilt of the spins away from that direction has no exchange field. Symmetry lets the spins cant when they lie along some of these directions. The projected form leaves out the energy of that canting, which can exceed the whole anisotropy, and reverse its sign. Second variation in the multicollinear form, which includes canting but can also give an ion a false anisotropy, above all one of spin ½, would make the whole energy along a less that along c −0.260 meV per magnetic atom, in place of −0.291.", "The finest k-mesh has 128 points, with a smearing of 0.05 eV. The directions are compared by their free energies at that smearing. The PAW data and the cutoff, of 594 eV, are the defaults of the DFT code.", "The remaining notes are on the crystal's structure and ground state.", "The magnetic order is undecided, since the lowest states are too close to rank with confidence.", "The gap depends on the order: in r²SCAN+U and on the same k-points, another state, with a net moment of 1.5 μB per formula unit, has a gap that is 0.11 eV narrower."]}, "run_times": {"this_property": ["r²SCAN single point (64 atoms, 16 k-points, spin-polarised): 15 s on 16 vCPUs (Intel Xeon).", "NumPy and SciPy, dipolar sum over the spin density: 38 s on 16 vCPUs (Intel Xeon).", "r²SCAN single point with force-theorem magnetic anisotropy, continued from the converged state, 3 runs (64 atoms, 16 k-points, spin-polarised): from 40 s to 2.8 min (128-point k-mesh for the non-self-consistent bands) on 16 vCPUs (Intel Xeon), summing to 5.5 min.", "Together these used 1.7 vCPU-hours."]}}